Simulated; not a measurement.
{"formula": "ZrCu2Zn", "space_group": "P6_3/mmc", "property": "relaxed structure and formation energy", "method": {"name": "r²SCAN", "program": "dft", "known_error": "On alloys and other crystals with few anions or none in our tests, it missed measured formation enthalpies by 0.05 eV per atom and volumes by 1.5% on average. Its competing phases and elements may have used any of our builds. Put on one zero, their energies agreed within 0.13 meV per atom in nine of ten, but about one magnetic run in fifty ended in another state."}, "notes": ["A learned potential took the relaxation's first steps, and DFT finished it. No distortion of lower symmetry was looked for, except any that an order of spins or orbitals brings, so the crystal may be unstable against one.", "The hull is built from a list of measured and predicted phases of these elements, in the same method. Most of those were relaxed by a learned potential and then loosely by DFT, which in a few left the potential's cell as it was.", "In our tests the cohesive energies of 22 transition metals missed by 0.4 eV per atom on average, and a compound carries its elements' errors in proportion.", "The states at the Fermi level are averaged over about 0.1 eV.", "The formation energy is relative to ω-Zr (lower in r²SCAN than its usual form), fcc Cu and hcp Zn."], "structure": {"cell": {"a": 4.194, "c": 7.903}, "sites": [["Zr", "2c", "1/3", "2/3", 0.25], ["Cu", "4f", "1/3", "2/3", 0.5868], ["Zn", "2a", 0, 0, 0]], "relaxed_in": "r²SCAN", "before_relaxation": {"source": "a calculated one from the Open Quantum Materials Database", "space_group": "P6_3/mmc", "cell": {"a": 4.236, "c": 7.938}, "sites": [["Zr", "2c", "1/3", "2/3", 0.25], ["Cu", "4f", "1/3", "2/3", 0.5878], ["Zn", "2a", 0, 0, 0]]}}, "values": {"formation_energy_eV_per_atom": -0.236, "energy_above_hull_meV_per_atom": 12, "cohesive_energy_eV_per_atom": 3.97, "band_gap_eV": 0.0, "states_at_fermi_level_per_eV_per_atom": 0.52, "unenhanced_sommerfeld_coefficient_mJ_per_K2_per_mol_of_atoms": 1.22, "density_g_per_cm3": 7.82, "volume_Å3_per_atom": 15.05, "magnetic_order": "none", "dimensions_of_bonding": 3, "is_polar": false, "nearest_neighbours_Å": {"Cu–Zn": 2.52, "Zr–Cu": 2.66}, "neighbours": {"Zr": "8 Cu (2 at 2.66 and 6 at 2.74 Å) and 6 Zn at 3.13 Å", "Cu": "3 Zn at 2.52 Å, 4 Cu (1 at 2.58 and 3 at 2.78 Å) and 4 Zr (1 at 2.66 and 3 at 2.74 Å)", "Zn": "6 Cu at 2.52 Å and 6 Zr at 3.13 Å"}, "shortest_distances_of_other_pairs_Å": {"Zn–Zn": 3.95}, "lowest_mixture_of_other_formulas": [{"formula": "Zr14Cu51", "space_group": "P-6", "share_of_atoms": 0.609, "formation_energy_eV_per_atom": -0.176, "structure_is_from": "the Materials Project"}, {"formula": "ZrZn2", "space_group": "Fd-3m", "share_of_atoms": 0.3, "formation_energy_eV_per_atom": -0.374, "structure_is_from": "the Materials Project"}, {"formula": "Zr6Cu7Zn16", "space_group": "Fm-3m", "share_of_atoms": 0.091, "formation_energy_eV_per_atom": -0.281, "structure_is_from": "the Materials Project"}], "energy_above_that_mixture_meV_per_atom": 9}, "measured": ["Measured on ZrZnCu2 (Fm-3m): volume 14.75 Å³/atom (diffraction)."], "notes_on_the_results": {"notes": ["The crystal lies 12 meV per atom above another structure of this formula, a measured one (COD 1524552) in space group Fm-3m. That structure has a formation energy of −0.248 eV per atom and 14.6 Å³ per atom, and is listed with 4 atoms in its primitive cell. On its own mesh of k-points, that structure's gap is zero in r²SCAN.", "The relaxed crystal is itself among the listed phases, one from OQMD.", "No lower state came from starting with parallel or opposed spins."]}, "run_times": {"relaxation_and_ground_state": ["The learned potential PET-MAD, first guess at the structure, which DFT may not use (8 atoms): 22 s on 4 vCPUs (Intel Xeon).", "r²SCAN single point, 9 runs (8 atoms): from 8 s (108 k-points, spin-polarised) to 24 s (405 k-points, spin-polarised, light settings) on 4 vCPUs, summing to 2.3 min.", "r²SCAN single point, 3 runs (16 atoms, spin-polarised, light settings): from 10 s to 20 s (both of those: 250 k-points) on 16 vCPUs, summing to 45 s.", "r²SCAN relaxation (8 atoms, 405 k-points, 5 steps): 23 s on 4 vCPUs (Intel Xeon).", "r²SCAN relaxation (8 atoms, 1,008 k-points, 4 steps): 6 s on 16 vCPUs (AMD EPYC).", "r²SCAN single point with band energies (8 atoms, 500 k-points, bands at 168 k-points): 34 s on 4 vCPUs (Intel Xeon).", "Together these used 28 vCPU-minutes."]}}